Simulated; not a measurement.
{"formula": "K4CdBr6", "space_group": "R-3c", "property": "Seebeck coefficient against doping and temperature", "of": {"carriers": "electrons"}, "method": {"name": "Boltzmann equation at a constant relaxation time, on r²SCAN's bands with spin–orbit coupling and without rVV10", "program": "The DFT code and BoltzTraP2 26.3.1", "known_error": "In our only tests with gaps over 1 eV in r²SCAN, on three oxides and TiCoSb, whose gaps reach 2.2 eV, it fell short of all 14 measured coefficients, typically by a third. Our checks add no k-points between the lines that a note describes, so a value can occasionally be off by several times what they show, above all where many bands cross near an edge, as in a supercell."}, "notes": ["Each mass is that of one parabolic band with as many electrons and the same conductivity or Seebeck coefficient.", "The values without an axis are for grains of all orientations side by side.", "While one sign of carrier conducts, the coefficient depends on how the relaxation time changes with energy, and not on its length. The second set of values has scattering in proportion to the density of states, which in doped crystals missed measurements by more, nearly always falling short, and sometimes had the wrong sign.", "The highest power factor is sought among the dopings of 10¹⁷ to 10²¹ per cm³ that give the coefficient the carriers' own sign, and leave the Fermi level within 0.5 eV of the gap.", "Doping only moves the Fermi level in the static crystal's bands, which is crude at 10²¹ per cm³. Phonon drag and polarons are left out, and whether the crystal can be so doped or so heated isn't calculated.", "The remaining notes are on the crystal's structure and ground state.", "The gap of a halide in r²SCAN+rVV10 is typically 25 to 35% too narrow, by our tests."], "caution": "Some of these results are doubtful; see the notes after them.", "structure": {"cell": {"a": 12.6, "c": 15.493}, "sites": [["K", "6a", 0, 0, 0.25], ["K", "18e", 0.3823, 0, 0.25], ["Cd", "6b", 0, 0, 0], ["Br", "36f", 0.0344, 0.1955, 0.396]], "relaxed_in": "r²SCAN+rVV10", "starting_structure": "a calculated one from the Materials Cloud three-dimensional crystals database, as copied in the data set Massive Atomic Diversity"}, "values": {"net_doping_per_cm3": [1e+18, 1e+19, 1e+20, 1e+21], "seebeck_coefficient_microvolt_per_K": {"300 K": [-394, -205, -65, null], "600 K": [-486, -291, -119, -12], "900 K": [-540, -343, -160, -21]}, "seebeck_coefficient_with_scattering_by_density_of_states_microvolt_per_K": {"300 K": [-346, -160, -34, null], "600 K": [-431, -237, -70, 46], "900 K": [-481, -284, -102, 44]}, "seebeck_coefficient_by_axis_microvolt_per_K": {"a": {"300 K": [-394, -204, -65, null], "600 K": [-485, -290, -118, -7], "900 K": [-538, -342, -158, -15]}, "c": {"300 K": [-395, -205, -66, null], "600 K": [-487, -292, -121, -21], "900 K": [-543, -346, -164, -31]}}, "conductivity_over_relaxation_time_1e18_per_ohm_m_s": {"300 K": [0.058, 0.57, 5.1, null], "600 K": [0.053, 0.53, 4.7, 21], "900 K": [0.047, 0.47, 4.2, 19]}, "conductivity_over_relaxation_time_by_axis_1e18_per_ohm_m_s": {"a": {"300 K": [0.057, 0.56, 5.0, null], "600 K": [0.052, 0.52, 4.6, 19], "900 K": [0.046, 0.46, 4.1, 17]}, "c": {"300 K": [0.06, 0.59, 5.3, null], "600 K": [0.055, 0.54, 5.0, 24], "900 K": [0.049, 0.49, 4.5, 21]}}, "fermi_level_above_the_conduction_band_bottom_eV": {"300 K": [-0.05, 0.02, 0.15, null], "600 K": [-0.16, -0.04, 0.14, 0.5], "900 K": [-0.3, -0.12, 0.1, 0.46]}, "conductivity_mass_in_electron_masses": {"300 K": [0.49, 0.49, 0.56, null], "600 K": [0.53, 0.54, 0.6, 1.3], "900 K": [0.6, 0.6, 0.67, 1.5]}, "seebeck_mass_in_electron_masses": {"300 K": [0.46, 0.46, 0.48, null], "600 K": [0.47, 0.47, 0.48, 0.21], "900 K": [0.48, 0.48, 0.48, 0.23]}, "highest_power_factor_over_relaxation_time_1e10_W_per_m_K2_s": {"300 K": 2.7, "600 K": 6.9, "900 K": 11}, "doping_at_that_power_factor_per_cm3": {"300 K": 3e+19, "600 K": 7e+19, "900 K": 1e+20}, "seebeck_coefficient_at_that_power_factor_microvolt_per_K": {"300 K": -136, "600 K": -146, "900 K": -160}, "gap_of_these_bands_eV": 3.89}, "ground_state": {"method": "r²SCAN+rVV10", "program": "dft", "energy_above_hull_meV_per_atom": 0, "magnetic_order": "none"}, "notes_on_the_results": {"notes": ["The bands have a gap of 3.89 eV, against a gap of 3.94 eV without spin–orbit coupling.", "Within 0.3 eV of their bottom, the conduction bands have minima at Γ (one valley).", "The sums count the calculated bands' states within 1.2 eV of the band edges, with BoltzTraP2's limit on the Fermi function's argument (fd._FD_XMAX) set to 60. For the second set, our script finds the mean squared velocity at each energy in bins of 0.005 meV, on up to eight randomly shifted k-meshes.", "BoltzTraP2 interpolated the bands from 231 k-points that symmetry leaves distinct, and misses further points near the edges by about 1 meV. The crystal's lattice planes lie up to 8.9 Å apart, so each k-point near a band edge was put on a line of 12 across the zone, at right angles to those planes. As a check, the sums were repeated with lines of half as many, with other random shifts. That changes the given tables of Seebeck coefficients and conductivities by 2% or less, with a coefficient's size taken as at least 86 μV/K and at most 500.", "A null Seebeck coefficient at one doping is where the Fermi level would lie over 0.5 eV beyond the gap, which wasn't calculated."]}, "run_times": {"this_property": ["r²SCAN single point, 2 runs (22 atoms): 16 s (3×3×3 k-mesh) and 21 s (54 k-points) on 4 vCPUs (AMD EPYC).", "r²SCAN single point with band energies (22 atoms, 3×3×3 k-mesh, bands at 28 k-points): 13 s on 16 vCPUs (AMD EPYC).", "r²SCAN single point with band energies (22 atoms, 3×3×3 k-mesh, bands at 9 k-points): 19 s on 4 vCPUs (AMD EPYC).", "r²SCAN+SOC single point with band energies, 3 runs (22 atoms, 3×3×3 k-mesh): from 23 s (bands at 22 k-points) to 50 s (bands at 59 k-points) on 16 vCPUs, summing to 1.9 min.", "r²SCAN+SOC single point with band energies (22 atoms, 3×3×3 k-mesh, bands at 184 k-points): 3.6 min on 16 vCPUs (Intel Xeon).", "BoltzTraP2, band interpolation and Boltzmann transport, 2 runs (22 atoms, 25 bands): 17 s (155 irreducible k-points) and 19 s (231 irreducible k-points) on 4 vCPUs (AMD EPYC).", "BoltzTraP2, band interpolation and search for valleys (22 atoms, 25 bands, 53 irreducible k-points): 2 s on 4 vCPUs (AMD EPYC).", "Together these used 98 vCPU-minutes."]}}